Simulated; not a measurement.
{"formula": "Sr2CoPtN", "space_group": "P4/mmm", "property": "magnetocrystalline anisotropy and orbital moments", "method": {"name": "r²SCAN with spin–orbit coupling, in the projected form, by second variation, summed by tetrahedra", "program": "dft", "known_error": "On 20 ferromagnetic metals in our tests, given their measured structures and orders, it had the measured easy direction for 16 and the anisotropy constant within a factor of two for 10, but another order can reverse its sign. r²SCAN has no unique form for spins that can tilt. On 60 random magnets with small cells, in the DFT code but with smearing, older PAW data and coarser k-meshes, the spin–orbit part in its multicollinear form, which we trust less, differed from the projected form's by a median of 21%, and had the other sign for 6. In the projected form, second variation came within 10% of self-consistent runs for 56 of the 58 of those that had both."}, "notes": ["With so heavy an element, second variation can be a third off a self-consistent result.", "The anisotropy is for 0 K, and includes the dipolar energy. We haven't tested the orbital moments against measurements.", "The remaining notes are on the crystal's structure and ground state.", "r²SCAN can give a metal moments that are too large, or that the real one lacks, and can choose the wrong order."], "caution": "The crystal's structure or ground state is in some doubt; see the notes after the results.", "structure": {"cell": {"a": 5.331, "c": 3.557}, "sites": [["Sr", "2e", 0, 0.5, 0.5], ["Co", "1a", 0, 0, 0], ["Pt", "1c", 0.5, 0.5, 0], ["N", "1b", 0, 0, 0.5]], "relaxed_in": "r²SCAN", "starting_structure": "a calculated one from the Alexandria database"}, "values": {"anisotropy_constant_MJ_per_m3": -0.64, "anisotropy_energy_meV_per_magnetic_atom": -0.4, "easy_plane_at_right_angles_to": "c", "direction_is_clear_of_the_k_point_error": true, "orbital_moments_μB": {"spins along c": {"Co": 0.039}, "spins along b": {"Co": 0.068}}}, "ground_state": {"method": "r²SCAN", "program": "dft", "energy_above_hull_meV_per_atom": 52, "magnetic_order": "antiferromagnetic"}, "notes_on_the_results": {"notes": ["In the calculated order, spins are opposed in all of the Co–Co pairs at 3.56 Å. The real crystal's pattern can be another.", "Spin–orbit coupling is added to the collinear state by second variation. In r²SCAN the spin moments within atomic spheres are Co ±1.41 μB.", "The spins lie in the plane at right angles to c. Along c they cost 0.40 meV per magnetic atom more, so K = −0.64 MJ/m³. The order has less symmetry than the crystal, and this is for the domain whose spins are reversed by the shortest step along b and kept by that along a.", "In meV per magnetic atom, the energy along b less that along c is made of −0.397 from spin–orbit coupling in second variation with smearing, +0.002 from removing the smearing and −0.007 from the dipolar fields between the atoms (without a sample's shape). Half the change in each element's spin–orbit energy is Sr +0.018, Co −0.382, Pt −0.019, N −0.016. That splits what two elements cause together equally between them, and would add up to the first part if second order were exact.", "Orbital moments are means over a site's atoms, projected on orthogonalised (Löwdin) atomic orbitals, in second variation, and positive where parallel to the atom's spin.", "The dipolar part is summed over the spin density of the run without spin–orbit coupling. It leaves out each atom's field on itself, taking an atom to be all the points that lie nearest to it. With touching spheres as the atoms, it would be −0.008 meV per magnetic atom, in place of −0.007.", "In its projected form, r²SCAN sees the spin density only along the direction that is being tested, so a tilt of the spins away from that direction has no exchange field.", "The finest k-mesh has 1,728 points. The directions' energies are summed on it by tetrahedra, which have no smearing but converge more slowly with the k-mesh. The density, the spin and orbital moments and the elements' shares have a Gaussian smearing of 0.1 eV. The PAW data and the cutoff, of 627 eV, are the defaults of the DFT code.", "The remaining notes are on the crystal's structure and ground state.", "The ground state's bands, in r²SCAN, touch or overlap only slightly, and that functional can close a real gap."]}, "run_times": {"this_property": ["r²SCAN single point (10 atoms, 216 k-points, spin-polarised): 52 s on 4 vCPUs (Intel Xeon).", "NumPy and SciPy, dipolar sum over the spin density: 12 s on 4 vCPUs (Intel Xeon).", "r²SCAN single point with force-theorem magnetic anisotropy, continued from the converged state (10 atoms, 216 k-points, 1,728-point k-mesh for the non-self-consistent bands, spin-polarised): 7.9 min on 4 vCPUs (Intel Xeon).", "Together these used 36 vCPU-minutes."]}}